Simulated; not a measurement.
{"formula": "Cs2RbPtO2", "space_group": "Pnnm", "property": "orbital make-up of the electronic states", "method": {"name": "r²SCAN+rVV10, with Löwdin's projections of the states", "program": "our DFT code", "known_error": "In our tests on 61 crystals, our DFT code and VASP agreed within 0.05 eV on a centre and 1 point on a share nine times in ten, but another choice of orbitals often changes a share by 10 to 60% of itself, and typically moves a centre by 0.1 eV, or by 0.3 for an early metal's d and 0.7 for a metal's p."}, "notes": ["Our DFT code projects the states on free atoms' orbitals, made orthogonal by Löwdin's method, and our own script averages over energy, so counts and shares are approximate.", "A shell's centre is the mean energy of the middle 80% of its filled states, over all its element's atoms, and its marks are the means around their 10% and 90% points. Its count includes its share of the bonds, so a formally empty shell has one too.", "What a shell has below the lowest energy that is counted, as in the 2s bands of N, O and F, is left out, so its count can be short.", "Energies are from the valence-band top, and states are counted down to −12 eV, or −17 for Cs 5p and Rb 4p. A shell may have gaps between its marks, so its centre is a mean and needn't be a level. Weight in a distant band can pull a mark far out, and the centre too.", "The shares of the highest filled and the lowest empty state are means over any states that are degenerate with them. Those within 0.3 eV can differ, since a flatter band nearby can outweigh that state.", "The rest of the states lies in shells that aren't named, such as most elements' outer s, or in no orbital, as between the atoms. Most metals' empty p shells aren't projected on, so their neighbours' counts and shares take in part of that weight.", "The empty d shell of Cs isn't projected on, so the other atoms' shares take in part of that weight.", "These states are calculated without spin–orbit coupling, which would split Cs 5p, Pt 5d and Rb 4p.", "The remaining notes are on the crystal's structure and ground state.", "Without a U, the gap in r²SCAN+rVV10 of a compound with moments on an open d shell can be several times too narrow.", "The magnetic orders were compared without spin–orbit coupling, which is strong on Pt, and can change which is lowest.", "r²SCAN+rVV10 can choose the wrong magnetic order, or give one to a crystal that really has none."], "structure": {"cell": {"a": 6.195, "b": 11.28, "c": 4.574}, "sites": [["Cs", "4g", 0.3955, 0.2351, 0], ["Rb", "2a", 0, 0, 0], ["Pt", "2c", 0, 0.5, 0], ["O", "4g", 0.2534, 0.6009, 0]], "relaxed_in": "r²SCAN+rVV10", "starting_structure": "a calculated one from the Alexandria database"}, "values": {"filled_shells": {"Cs 5p": {"electrons_per_atom": 5.9, "centre_eV": -9.76, "lower_mark_eV": -10.4, "upper_mark_eV": -9.1}, "Rb 4p": {"electrons_per_atom": 6.0, "centre_eV": -12.42, "lower_mark_eV": -12.8, "upper_mark_eV": -12.1}, "Pt 5d": {"electrons_per_atom": 8.6, "centre_eV": -2.66, "lower_mark_eV": -5.0, "upper_mark_eV": -0.6}, "O 2p": {"electrons_per_atom": 5.1, "centre_eV": -3.36, "lower_mark_eV": -5.6, "upper_mark_eV": -1.1}}, "shares_within_0.3_eV_of_the_valence_band_top_percent": {"Pt 5d": 50, "O 2p": 45, "the rest": 5}, "shares_within_0.3_eV_of_the_conduction_band_bottom_percent": {"Pt 5d": 50, "O 2p": 43, "the rest": 7}, "shares_of_the_highest_filled_state_percent": {"Pt 5d": 49, "O 2p": 48, "the rest": 4}, "shares_of_the_lowest_empty_state_percent": {"Pt 5d": 50, "O 2p": 41, "the rest": 9}}, "ground_state": {"method": "r²SCAN+rVV10", "program": "our DFT code", "energy_above_hull_meV_per_atom": 20, "magnetic_order": "antiferromagnetic"}, "notes_on_the_results": {"notes": ["The highest energy at which Cs 5p holds most of the states is −9.03 eV, and the next band begins 3.15 eV above that. The highest energy at which Rb 4p holds most of the states is −12.13 eV, and the next band begins 1.40 eV above that."]}, "run_times": {"this_property": ["Our DFT code, r²SCAN+rVV10 single point with density of states (24 atoms, 48 k-points, 320-point k-mesh for the density of states, spin-polarised): 2.7 min on 16 vCPUs (Intel Xeon)."]}}